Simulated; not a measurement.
{"formula": "Ba2SiSe3S", "space_group": "P2_1/m", "property": "Seebeck coefficient against doping and temperature", "of": {"carriers": "holes"}, "method": {"name": "Boltzmann equation at a constant relaxation time, on HSE06's bands with spin–orbit coupling, as our own script fitted them to its levels and r²SCAN's", "program": "The DFT code and BoltzTraP2 26.3.1", "known_error": "In our only tests with gaps over 1 eV in r²SCAN, on three oxides and TiCoSb, whose gaps reach 2.2 eV, it fell short of all 14 measured coefficients, typically by a third. Our checks add no k-points between the lines that a note describes, so a value can occasionally be off by several times what they show, above all where many bands cross near an edge, as in a supercell."}, "notes": ["Each mass is that of one parabolic band with as many holes and the same conductivity or Seebeck coefficient.", "While one sign of carrier conducts, the coefficient depends on how the relaxation time changes with energy, and not on its length. The second set of values has scattering in proportion to the density of states, which in doped crystals missed measurements by more, nearly always falling short, and sometimes had the wrong sign.", "The highest power factor is sought among the dopings of 10¹⁷ to 10²¹ per cm³ that give the coefficient the carriers' own sign, and leave the Fermi level within 0.5 eV of the gap.", "Doping only moves the Fermi level in the static crystal's bands, which is crude at 10²¹ per cm³. Phonon drag and polarons are left out, and whether the crystal can be so doped or so heated isn't calculated.", "The remaining notes are on the crystal's structure and ground state.", "The gap in r²SCAN+rVV10 is typically 20 to 30% too narrow, by our tests."], "caution": "Some of these results are doubtful; see the notes after them.", "structure": {"cell": {"a": 6.8, "b": 7.019, "c": 9.12, "beta": 109.69}, "sites": [["Ba", "2e", 0.1975, 0.25, 0.4131], ["Ba", "2e", 0.2879, 0.25, 0.9593], ["Si", "2e", 0.6997, 0.25, 0.791], ["Se", "2e", 0.9063, 0.25, 0.6395], ["Se", "4f", 0.4849, 0.505, 0.7239], ["S", "2e", 0.8578, 0.25, 0.036]], "relaxed_in": "r²SCAN+rVV10", "starting_structure": "a calculated one, made by putting other elements into a structure from the Materials Project or the Crystallography Open Database and relaxing it with the learned potential PET-OMat"}, "values": {"net_doping_per_cm3": [1e+18, 1e+19, 1e+20, 1e+21], "seebeck_coefficient_microvolt_per_K": {"300 K": [566, 369, 185, 41], "600 K": [649, 451, 255, 78], "900 K": [690, 492, 295, 107]}, "seebeck_coefficient_with_scattering_by_density_of_states_microvolt_per_K": {"300 K": [498, 303, 136, 22], "600 K": [604, 406, 216, 46], "900 K": [650, 452, 256, 68]}, "seebeck_coefficient_by_axis_microvolt_per_K": {"best conducting": {"300 K": [568, 372, 187, 41], "600 K": [651, 452, 257, 78], "900 K": [690, 492, 294, 104]}, "second": {"300 K": [null, null, 168, 29], "600 K": [623, 424, 228, 74], "900 K": [681, 483, 288, 142]}, "third": {"300 K": [null, null, null, null], "600 K": [null, null, null, null], "900 K": [null, null, null, null]}}, "conductivity_over_relaxation_time_1e18_per_ohm_m_s": {"300 K": [0.047, 0.47, 4.5, 35], "600 K": [0.041, 0.41, 4.0, 32], "900 K": [0.035, 0.35, 3.4, 28]}, "conductivity_over_relaxation_time_by_axis_1e18_per_ohm_m_s": {"best conducting": {"300 K": [0.13, 1.3, 12, 100], "600 K": [0.11, 1.1, 11, 93], "900 K": [0.1, 1.0, 9.8, 80]}, "second": {"300 K": [null, null, 0.71, 3.2], "600 K": [0.0056, 0.056, 0.53, 3.1], "900 K": [0.0044, 0.044, 0.42, 3.1]}, "third": {"300 K": [null, null, null, null], "600 K": [null, null, null, null], "900 K": [null, null, null, null]}}, "fermi_level_below_the_valence_band_top_eV": {"300 K": [-0.1, -0.04, 0.03, 0.19], "600 K": [-0.27, -0.15, -0.02, 0.18], "900 K": [-0.45, -0.27, -0.09, 0.15]}, "conductivity_mass_in_electron_masses": {"300 K": [0.6, 0.61, 0.63, 0.81], "600 K": [0.69, 0.69, 0.71, 0.87], "900 K": [0.8, 0.8, 0.82, 1.0]}, "seebeck_mass_in_electron_masses": {"300 K": [1.8, 1.8, 1.8, 1.4], "600 K": [1.7, 1.7, 1.6, 1.4], "900 K": [1.5, 1.5, 1.5, 1.3]}, "highest_power_factor_over_relaxation_time_1e10_W_per_m_K2_s": {"300 K": 16, "600 K": 31, "900 K": 41}, "doping_at_that_power_factor_per_cm3": {"300 K": 2e+20, "600 K": 3e+20, "900 K": 4e+20}, "seebeck_coefficient_at_that_power_factor_microvolt_per_K": {"300 K": 149, "600 K": 171, "900 K": 179}, "gap_of_these_bands_eV": 3.31}, "ground_state": {"method": "r²SCAN+rVV10", "program": "dft", "energy_above_hull_meV_per_atom": 27, "magnetic_order": "none"}, "notes_on_the_results": {"notes": ["The bands are r²SCAN's, corrected by a fit to HSE06's own levels at 36 k-points. Near the edges the fit misses a point that is left out of it by about 3 meV, on average.", "The bands have a gap of 3.31 eV, against a gap of 2.88 eV in r²SCAN with spin–orbit coupling.", "Within 0.3 eV of their top, the valence bands have maxima at Γ (one valley) and at the zone-boundary point k = (0, 0, 0.5) (one valley, 0.14 eV lower). Here k is in the reciprocal axes of the conventional cell. Valleys with a barrier of under 15 meV between them count as one. Where two bands cross, the interpolation can make the crossing look like a valley.", "The sums count the calculated bands' states within 1.2 eV of the band edges, with BoltzTraP2's limit on the Fermi function's argument (fd._FD_XMAX) set to 60. For the second set, our script finds the mean squared velocity at each energy in bins of 0.005 meV, on up to eight randomly shifted k-meshes.", "BoltzTraP2 interpolated the bands from 2,560 k-points that symmetry leaves distinct, and misses further points near the edges by about 1 meV. The crystal's lattice planes lie up to 8.6 Å apart, so each k-point near a band edge was put on a line of 16 across the zone, at right angles to those planes. As a check, the sums were repeated with lines of half as many, and with a Fourier series that is smoother from one line to the next, each time with other random shifts. That changes the given tables of Seebeck coefficients and conductivities by 4% or less, with a coefficient's size taken as at least 86 μV/K and at most 500. Any that it changes by over 5%, or doesn't give, is null, as is an axis's coefficient wherever its conductivity is. So is any mass or power factor that rests on one, or itself changes by over 10%, or whose best doping isn't settled. The values along an axis are null wherever it conducts under 2% as well as the best, since the fit's errors of a few meV can exceed the bands' own dispersion along it.", "The values without an axis are for grains of all orientations side by side. In so low a symmetry the axes are the conductivity's principal ones, which are found anew at each doping and temperature. It can conduct under 5% as well along the second and along the third as it does at best, so the coefficient there is of little use."]}, "run_times": {"this_property": ["r²SCAN single point, 2 runs (14 atoms): 11 s (24 k-points) and 24 s (96 k-points) on 4 vCPUs (AMD EPYC).", "r²SCAN single point with band energies (14 atoms, 24 k-points, bands at 85 k-points): 15 s on 16 vCPUs (AMD EPYC).", "r²SCAN single point with band energies, 3 runs (14 atoms, 24 k-points): from 15 s (bands at 10 k-points) to 23 s (bands at 24 k-points) on 4 vCPUs (AMD EPYC), summing to 57 s.", "r²SCAN+SOC single point with band energies, 8 runs (14 atoms, 24 k-points): from 15 s (bands at 6 k-points) to 71 s (bands at 84 k-points) on 16 vCPUs (AMD EPYC), summing to 6.1 min.", "Gaussian-process model of a hybrid's correction to the bands, 3 runs: 3 s each on 4 vCPUs (AMD EPYC), summing to 9 s.", "HSE06+SOC single point with band energies, 3 runs (14 atoms, 12 k-points, light settings): from 70 s (bands at 9 k-points) to 80 s (bands at 12 k-points) on 32 vCPUs, summing to 3.8 min.", "r²SCAN+SOC single point with band energies, 24 runs (14 atoms, 24 k-points): from 55 s (bands at 91 k-points) to 4.2 min (bands at 90 k-points) on 16 vCPUs (Intel Xeon), summing to 57 min.", "BoltzTraP2, band interpolation and Boltzmann transport, 3 runs (14 atoms, 16 bands): from 65 s (1,288 irreducible k-points) to 2.4 min (2,560 irreducible k-points) on 4 vCPUs (AMD EPYC), summing to 4.7 min.", "BoltzTraP2, band interpolation and search for valleys (14 atoms, 16 bands, 390 irreducible k-points): 13 s on 4 vCPUs (AMD EPYC).", "Together these used 19 vCPU-hours."]}}